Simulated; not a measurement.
{"formula": "K2CaMgAs2", "space_group": "P-4m2", "property": "effective masses", "method": {"name": "r²SCAN+rVV10 without spin–orbit coupling or phonons, as the bare bands' conductivity masses, averaged over each edge's carriers at 300 K", "program": "The DFT code and BoltzTraP2 26.3.1", "known_error": "In our tests against HSE06 with spin–orbit coupling, r²SCAN's mean masses were 8% off for the electrons of 12 semiconductors and 13% off for the holes of nine, which were mostly too light."}, "notes": ["A carrier's mass is the harmonic mean over directions.", "The distance to the next band is the least at one k-point, among the states within 0.1 eV of the edge.", "Coordinates of k are in the reciprocal axes of the conventional cell.", "The remaining notes are on the crystal's structure and ground state.", "The gap in r²SCAN+rVV10 is typically 20 to 30% too narrow, by our tests."], "caution": "Some of these results are doubtful; see the notes after them.", "values": {"electron_mass_mₑ": 0.21, "electron_masses_by_direction_mₑ": {"in the ab plane": 0.19, "along c": 0.26}, "electron_density_of_states_mass_mₑ": 0.2, "effective_density_of_conduction_states_at_300_K_per_cm3": 2.3e+18, "conduction_bottom_at": "Γ", "distance_to_the_next_conduction_band_eV": 1.01, "hole_mass_mₑ": 2.7, "hole_masses_by_direction_mₑ": {"in the ab plane": 1.9, "along c": 20}, "hole_density_of_states_mass_mₑ": 12, "effective_density_of_valence_states_at_300_K_per_cm3": 1e+21, "valence_top_at": "near k = (0.24, 0.24, 0.44)", "distance_to_the_next_valence_band_eV": 0.0}, "structure": {"cell": {"a": 4.778, "c": 7.714}, "sites": [["K", "2g", 0, 0.5, 0.3661], ["Ca", "1a", 0, 0, 0], ["Mg", "1b", 0.5, 0.5, 0], ["As", "2g", 0, 0.5, 0.8021]], "relaxed_in": "r²SCAN+rVV10", "starting_structure": "a calculated one from the Open Quantum Materials Database"}, "ground_state": {"method": "r²SCAN+rVV10", "program": "dft", "energy_above_hull_meV_per_atom": 15, "magnetic_order": "none"}, "notes_on_the_results": {"notes": ["HSE06 puts the valence top near k = (0.2, 0.2, 0), so the holes' masses may differ from these."]}, "run_times": {"this_property": ["r²SCAN+rVV10 single point with band energies, 3 runs (6 atoms, 75 k-points): from 6 s (bands at 1 k-point) to 30 s (bands at 129 k-points) on 4 vCPUs (Intel Xeon), summing to 48 s.", "r²SCAN+rVV10 single point with band energies, 4 runs (6 atoms, 75 k-points): from 7 s (bands at 320 k-points) to 18 s (bands at 265 k-points) on 16 vCPUs, summing to 47 s.", "BoltzTraP2, band interpolation and Boltzmann transport (6 atoms, 4 bands, 619 irreducible k-points): 16 s on 4 vCPUs (AMD EPYC).", "Together these used 17 vCPU-minutes."]}}